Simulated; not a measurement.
{"series": "Core levels of the products of the adsorption of compounds of Ga on hydroxylated wurtzite ZnO(0001), with 5.6 bridging OH per nm²", "what_changes": "the ligands", "about": "These values are gathered from the members' own records, and the series may have further members that aren't given here. A pair of members is compared in the methods that have both. The methods disagree on it if two put it in opposite orders, each by more than any stated margin, and it's otherwise too close to tell if one is within that margin. Signs are counted likewise. A percentage is null where the mean size is within the margin. Agreement between methods doesn't show that they're right.", "quantities": [{"quantity": "Ga 2p3/2 binding energy from the clean face's vacuum level, in eV", "methods_and_checks": ["Plane-wave PAW DFT in VASP 6.6.1, as the difference of total energies with and without a core hole, corrected on a surface for the hole's periodic images. Each functional takes the same structure, which r²SCAN+rVV10 in our DFT code relaxed, mostly from a learned potential's proposal. Each element's binding energies are tied to one measured line, so the functionals' agreement on their size shows little, and it's their changes between members that test them. The runs have a frozen core, and on our test molecules r²SCAN's 2p shifts of Al, Si, P and S were on average 6 to 7% larger than all-electron PySCF's, by up to 0.6 eV, and some metals' were off by as large a share or more. A small shift whose initial- and final-state parts nearly cancel can be off by a larger one. A member with unlike atoms of an element gives the sort that its note names. Unless the quantity names an element, that atom can be of another element from one member to the next, as the one that binds comes first. Outside metals each face has its own zero, its vacuum level, so a change of binding energy between faces includes that of their potentials, and spectra wouldn't show it as it stands. Members can differ in their site and coverage, and their own records have the known errors."], "members": [{"member": "GaMe3", "note": "2p3/2 of Ga in C2H6Ga, bonded to 2 C, and to 2 O of the surface; its own record has a doubt; its sort is unchecked against measurements", "r²SCAN": 1120.38, "HSE06": 1120.4, "PBEsol": 1120.26}, {"member": "GaEt3", "note": "2p3/2 of Ga in C4H10Ga, bonded to 2 C, and to 2 O of the surface; its own record has a doubt; its sort is unchecked against measurements", "r²SCAN": 1119.8, "HSE06": 1119.77, "PBEsol": 1119.75}], "agreement": {"margin": 0.1, "all methods": {"on_each_member's_sign": {"agree": 2, "disagree": 0}, "on_each_pair's_order": {"agree": 1, "disagree": 0}}, "HSE06 against r²SCAN": {"on_each_member's_sign": {"agree": 2, "disagree": 0}, "on_each_pair's_order": {"agree": 1, "disagree": 0}, "mean_difference": -0.005, "mean_absolute_difference_as_percent_of_the_mean_size": 0.0, "mean_absolute_difference_in_changes_between_members_as_percent_of_their_mean_size": 8.6}, "PBEsol against r²SCAN": {"on_each_member's_sign": {"agree": 2, "disagree": 0}, "on_each_pair's_order": {"agree": 1, "disagree": 0}, "mean_difference": -0.085, "mean_absolute_difference_as_percent_of_the_mean_size": 0.0, "mean_absolute_difference_in_changes_between_members_as_percent_of_their_mean_size": 12.1}}}, {"quantity": "shift of the named atom's line from the free molecule's, in eV", "methods_and_checks": ["Plane-wave PAW DFT in VASP 6.6.1, as the difference of total energies with and without a core hole, corrected on a surface for the hole's periodic images. Each functional takes the same structure, which r²SCAN+rVV10 in our DFT code relaxed, mostly from a learned potential's proposal. Each element's binding energies are tied to one measured line, so the functionals' agreement on their size shows little, and it's their changes between members that test them. The runs have a frozen core, and on our test molecules r²SCAN's 2p shifts of Al, Si, P and S were on average 6 to 7% larger than all-electron PySCF's, by up to 0.6 eV, and some metals' were off by as large a share or more. A small shift whose initial- and final-state parts nearly cancel can be off by a larger one. A member with unlike atoms of an element gives the sort that its note names. Unless the quantity names an element, that atom can be of another element from one member to the next, as the one that binds comes first. Outside metals each face has its own zero, its vacuum level, so a change of binding energy between faces includes that of their potentials, and spectra wouldn't show it as it stands. Members can differ in their site and coverage, and their own records have the known errors."], "members": [{"member": "GaMe3", "note": "2p3/2 of Ga in C2H6Ga, bonded to 2 C, and to 2 O of the surface; counted from free GaMe3's Ga bonded to 3 C; its own record has a doubt; its sort is unchecked against measurements", "r²SCAN": -2.78, "HSE06": -2.76, "PBEsol": -2.81}, {"member": "GaEt3", "note": "2p3/2 of Ga in C4H10Ga, bonded to 2 C, and to 2 O of the surface; counted from free GaEt3's Ga bonded to 3 C; its own record has a doubt; its sort is unchecked against measurements", "r²SCAN": -2.96, "HSE06": -2.99, "PBEsol": -2.92}], "agreement": {"margin": 0.1, "all methods": {"on_each_member's_sign": {"agree": 2, "disagree": 0}, "on_each_pair's_order": {"agree": 1, "disagree": 0}}, "HSE06 against r²SCAN": {"on_each_member's_sign": {"agree": 2, "disagree": 0}, "on_each_pair's_order": {"agree": 1, "disagree": 0}, "mean_difference": -0.005, "mean_absolute_difference_as_percent_of_the_mean_size": 0.9, "mean_absolute_difference_in_changes_between_members_as_percent_of_their_mean_size": 27.8}, "PBEsol against r²SCAN": {"on_each_member's_sign": {"agree": 2, "disagree": 0}, "on_each_pair's_order": {"agree": 1, "disagree": 0}, "mean_difference": 0.005, "mean_absolute_difference_as_percent_of_the_mean_size": 1.2, "mean_absolute_difference_in_changes_between_members_as_percent_of_their_mean_size": 38.9}}}, {"quantity": "C 1s binding energy from the clean face's vacuum level, in eV", "methods_and_checks": ["Plane-wave PAW DFT in VASP 6.6.1, as the difference of total energies with and without a core hole, corrected on a surface for the hole's periodic images. Each functional takes the same structure, which r²SCAN+rVV10 in our DFT code relaxed, mostly from a learned potential's proposal. Each element's binding energies are tied to one measured line, so the functionals' agreement on their size shows little, and it's their changes between members that test them. The runs have a frozen core, and on our test molecules r²SCAN's 2p shifts of Al, Si, P and S were on average 6 to 7% larger than all-electron PySCF's, by up to 0.6 eV, and some metals' were off by as large a share or more. A small shift whose initial- and final-state parts nearly cancel can be off by a larger one. A member with unlike atoms of an element gives the sort that its note names. Unless the quantity names an element, that atom can be of another element from one member to the next, as the one that binds comes first. Outside metals each face has its own zero, its vacuum level, so a change of binding energy between faces includes that of their potentials, and spectra wouldn't show it as it stands. Members can differ in their site and coverage, and their own records have the known errors."], "members": [{"member": "GaMe3", "note": "1s of C in CH3, bonded to 3 H, and to Zn of the surface; its own record has a doubt; its sort is unchecked against measurements", "r²SCAN": 286.53, "HSE06": 286.49, "PBEsol": 286.67}, {"member": "GaEt3", "note": "1s of C in C2H5, bonded to 2 H and C, and to Zn of the surface; its own record has a doubt; its sort is unchecked against measurements", "r²SCAN": 286.24, "HSE06": 286.17, "PBEsol": 286.45}], "agreement": {"margin": 0.1, "all methods": {"on_each_member's_sign": {"agree": 2, "disagree": 0}, "on_each_pair's_order": {"agree": 1, "disagree": 0}}, "HSE06 against r²SCAN": {"on_each_member's_sign": {"agree": 2, "disagree": 0}, "on_each_pair's_order": {"agree": 1, "disagree": 0}, "mean_difference": -0.055, "mean_absolute_difference_as_percent_of_the_mean_size": 0.0, "mean_absolute_difference_in_changes_between_members_as_percent_of_their_mean_size": 10.3}, "PBEsol against r²SCAN": {"on_each_member's_sign": {"agree": 2, "disagree": 0}, "on_each_pair's_order": {"agree": 1, "disagree": 0}, "mean_difference": 0.175, "mean_absolute_difference_as_percent_of_the_mean_size": 0.1, "mean_absolute_difference_in_changes_between_members_as_percent_of_their_mean_size": 24.1}}}, {"quantity": "shift from the substrate's own line, of a surface atom that the species has changed, in eV", "methods_and_checks": ["Plane-wave PAW DFT in VASP 6.6.1, as the difference of total energies with and without a core hole, corrected on a surface for the hole's periodic images. Each functional takes the same structure, which r²SCAN+rVV10 in our DFT code relaxed, mostly from a learned potential's proposal. Each element's binding energies are tied to one measured line, so the functionals' agreement on their size shows little, and it's their changes between members that test them. The runs have a frozen core, and on our test molecules r²SCAN's 2p shifts of Al, Si, P and S were on average 6 to 7% larger than all-electron PySCF's, by up to 0.6 eV, and some metals' were off by as large a share or more. A small shift whose initial- and final-state parts nearly cancel can be off by a larger one. A member with unlike atoms of an element gives the sort that its note names. Unless the quantity names an element, that atom can be of another element from one member to the next, as the one that binds comes first. Outside metals each face has its own zero, its vacuum level, so a change of binding energy between faces includes that of their potentials, and spectra wouldn't show it as it stands. Members can differ in their site and coverage, and their own records have the known errors."], "members": [{"member": "GaMe3", "note": "2p3/2 of surface Zn bonded to 3 O, and to C of the species; its own record has a doubt; its sort is unchecked against measurements. Its polar slab has a field that, by a PBEsol test of one ending, lowers the top's lines against the substrate's own by roughly 0.2 eV, which can be most of a shift.", "r²SCAN": -0.29, "HSE06": -0.32, "PBEsol": -0.27}, {"member": "GaEt3", "note": "2p3/2 of surface Zn bonded to 3 O, and to C of the species; its own record has a doubt; its sort is unchecked against measurements. Its polar slab has a field that, by a PBEsol test of one ending, lowers the top's lines against the substrate's own by roughly 0.2 eV, which can be most of a shift.", "r²SCAN": -0.13, "HSE06": -0.17, "PBEsol": -0.12}], "agreement": {"margin": 0.1, "all methods": {"on_each_member's_sign": {"agree": 2, "disagree": 0}, "on_each_pair's_order": {"agree": 1, "disagree": 0}}, "HSE06 against r²SCAN": {"on_each_member's_sign": {"agree": 2, "disagree": 0}, "on_each_pair's_order": {"agree": 1, "disagree": 0}, "mean_difference": -0.035, "mean_absolute_difference_as_percent_of_the_mean_size": 16.7, "mean_absolute_difference_in_changes_between_members_as_percent_of_their_mean_size": 6.2}, "PBEsol against r²SCAN": {"on_each_member's_sign": {"agree": 2, "disagree": 0}, "on_each_pair's_order": {"agree": 1, "disagree": 0}, "mean_difference": 0.015, "mean_absolute_difference_as_percent_of_the_mean_size": 7.1, "mean_absolute_difference_in_changes_between_members_as_percent_of_their_mean_size": 6.2}}}]}